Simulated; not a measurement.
{"formula": "BaLaAlS4", "space_group": "P2_1/m", "property": "lattice thermal conductivity", "of": {"temperature_K": 300}, "method": {"name": "harmonic phonons by finite displacements in r²SCAN+rVV10", "program": "Our DFT code for the forces and phonopy 4.13 for the interpolation, with our own scripts for the force constants and sums", "known_error": "In our tests of r²SCAN, 11 of 136 crystals with a measured structure had an imaginary mode, and in 7 crystals whose lowest mode was at 20i to 73i cm⁻¹, VASP's lay within 9 cm⁻¹ of it."}, "notes": ["The remaining notes are on the crystal's structure and ground state.", "The gap in r²SCAN+rVV10 is typically 20 to 30% too narrow, by our tests."], "caution": "Some of these results are doubtful; see the notes after them.", "values": {"conductivity_W_per_m_K": null}, "structure": {"cell": {"a": 6.647, "b": 6.658, "c": 8.527, "beta": 108.08}, "sites": [["Ba", "2e", 0.2322, 0.25, 0.4328], ["La", "2e", 0.2743, 0.25, 0.9473], ["Al", "2e", 0.7232, 0.25, 0.8118], ["S", "2e", 0.9183, 0.25, 0.6417], ["S", "2e", 0.918, 0.25, 0.0764], ["S", "4f", 0.5046, 0.0058, 0.2352]], "relaxed_in": "r²SCAN+rVV10", "starting_structure": "a calculated one from the Alexandria database"}, "ground_state": {"method": "r²SCAN+rVV10", "program": "our DFT code", "energy_above_hull_meV_per_atom": 1, "magnetic_order": "none"}, "notes_on_the_results": {"notes": ["No conductivity was calculated, since the Boltzmann equation needs every phonon to be real.", "There are imaginary modes at 4 of the 8 wavevectors that were calculated. The lowest calculated mode is 53i cm⁻¹ at Γ. It has 77% of its kinetic energy on S and 22% on La, and moves the atoms mostly along b. S moves furthest. So the crystal would distort at 0 K, unless zero-point motion prevents it. Heat can make such a structure stable, which harmonic phonons can't show."]}, "run_times": {"this_property": ["Our DFT code, r²SCAN+rVV10 single point, 110 runs: from 7 s (14 atoms, 96 k-points) to 37 s (28 atoms, 48 k-points) on 16 vCPUs, summing to 45 min.", "Our DFT code, r²SCAN DFPT permittivity and Born charges with their ground state (14 atoms, 48 k-points, further k-points of its own for the field's response): 19 s on 16 vCPUs (AMD EPYC).", "phonopy, phonon spectrum and thermal properties from given force constants (14 atoms): 4 s on 4 vCPUs (AMD EPYC).", "phonopy, phonon density of states from given force constants (14 atoms): 4 s on 4 vCPUs (AMD EPYC).", "Together these used 12 vCPU-hours."]}}